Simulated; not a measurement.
{"formula": "Sr2ZnP2", "space_group": "Ibam", "property": "point defect", "of": {"defect": "interstitial Sr"}, "method": {"name": "HSE06 supercell at one k-point, with the atoms held where r²SCAN+rVV10 left them after a search in PBEsol, and corrected for its size", "program": "VASP 6.6.1, with our DFT code for the band gap and the permittivities, and pydefect 0.10.1 for the correction"}, "notes": ["Charges from +2 to 0 were calculated, in a supercell of 50 atoms whose images lie 11.6 Å apart. There, at one mean-value k-point, away from Γ, VASP relaxed six defect structures with PBEsol, and then, with r²SCAN+rVV10, the best at each charge that the defect held. A relaxation stops, often at its first step in the second functional, once it is predicted to gain under 4 meV more in the first or 8 meV in the second, and that gain is counted. One that runs out of steps may have up to 50 meV left. The size correction (after Kumagai and Oba) uses a static permittivity of 14 to 21 by axis.", "Only its likeliest places were calculated, so a lower one may have been missed. Only the nearest neighbours are listed, so longer bonds may be left out.", "A shallow level's depth isn't the hybrid's own, since the model takes its mass and permittivity from the study in r²SCAN."], "caution": "Some of these results are doubtful; see the notes after them.", "structure": {"cell": {"a": 6.443, "b": 12.456, "c": 6.173}, "sites": [["Sr", "8j", 0.1912, 0.3594, 0], ["Zn", "4a", 0, 0, 0.25], ["P", "8j", 0.2089, 0.1109, 0]], "relaxed_in": "r²SCAN+rVV10", "starting_structure": "a calculated one from the Open Quantum Materials Database"}, "values": {"host_band_gap_eV": 1.4, "stable_charges": [2, 1, 0], "further_charges_may_be_stable": true, "transition_levels": [{"charges": "+2/+1", "above_valence_band_eV": 1.29, "below_conduction_band_eV": 0.11, "kind": "shallow donor"}, {"charges": "+1/0", "above_valence_band_eV": 1.37, "below_conduction_band_eV": 0.03, "kind": "shallow donor"}]}, "ground_state": {"method": "r²SCAN+rVV10", "program": "our DFT code", "energy_above_hull_meV_per_atom": 0, "magnetic_order": "none"}, "notes_on_the_results": {"notes": ["VASP then ran HSE06 on two of the defect's structures and on the perfect cell, with the atoms held. Those are the states that were stable in r²SCAN or might become so, and the hybrid hasn't tested any other charge. The valence-band top is the perfect cell's highest level, moved by r²SCAN's step from its k-point to the true top, and the gap of 1.4 eV is HSE06's by our DFT code.", "As the Fermi level rises through the gap, the defect's charge goes from +2 to +1, then 0. (+2/+1) is shallow: no deeper state of its electron was found, and a hydrogen-like model with a calculated band mass of 0.61 free-electron masses binds it by roughly 0.11 eV. (+1/0) is shallow: no deeper state of its electron was found, and a hydrogen-like model with a calculated band mass of 0.61 free-electron masses binds it by roughly 0.028 eV. No negative state was found to be stable in the gap.", "Counting from the valence-band top, the study from r²SCAN+rVV10's energies, in the same gap, has (+2/+1) shallow, about 0.11 eV from the conduction-band bottom by a hydrogen-like model; (+1/0) shallow, about 0.028 eV from the conduction-band bottom by a hydrogen-like model.", "At a charge of +2, it has 4 P at 2.82 Å, 4 Sr at 3.12 Å and 2 Zn at 3.20 Å.", "In HSE06 some of the charge is in a band at a charge of +1, so that state is left out.", "No run was made at a negative charge, since the search stops where PBEsol shows no level of the defect's own for more electrons, so such a state isn't ruled out.", "These further numbers aren't settled. A state at a charge of +1 isn't counted, since some of the charge is in a band. If it is counted, then by HSE06's own states, at +2 and +1, (+2/+1) lies 0.36 eV below the conduction-band bottom. The energy of so spread an electron depends on the cell. At its one k-point, the perfect crystal's lowest empty level lies 0.19 eV above the conduction-band bottom, and the electron gains up to 0.11 eV by exchange with itself.", "The remaining notes are on the crystal's structure and ground state.", "At its size, the gap in r²SCAN+rVV10 is typically 20 to 40% too narrow, by our tests, and can be under half the real one."], "on_the_method": {"known_error": "This sort of defect wasn't checked systematically, but donors' levels deeper than 0.1 eV were 0.3 eV from measured ones on average, and anion vacancies' 0.5 eV."}}, "run_times": {"this_property": ["Our DFT code, r²SCAN single point, 2 runs (10 atoms): 10 s (36 k-points) and 14 s (147 k-points) on 4 vCPUs (AMD EPYC).", "Our DFT code, r²SCAN single point with band energies, 2 runs (10 atoms, 36 k-points): 8 s (bands at 8 k-points) and 21 s (bands at 63 k-points) on 4 vCPUs (AMD EPYC).", "Our DFT code, HSE06 single point with band energies (10 atoms, 75 k-points, bands at 1 k-point): 2.1 min on 16 vCPUs (Intel Xeon).", "Our DFT code, r²SCAN single point with band energies (10 atoms, 75 k-points, bands at 4 k-points): 10 s on 4 vCPUs (Intel Xeon).", "Our DFT code, r²SCAN DFPT Γ-point phonons, permittivity and Born charges with their ground state (10 atoms, 96 k-points, further k-points of its own for the field's response): 40 s on 16 vCPUs (Intel Xeon).", "pydefect, finite-size charge corrections, 7 runs: 1 to 2 s each on 4 vCPUs (AMD EPYC), summing to 8 s.", "Its runs, timed or not, include those on the perfect crystal, and the semilocal search for the defect's structures."]}}